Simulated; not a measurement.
{"formula": "Ti4MnFe3", "space_group": "P4/mmm", "property": "Bader charges", "method": {"name": "r²SCAN, with Bader's analysis of the density", "program": "our DFT code", "known_error": "In our tests on over 100 crystals, our DFT code's and VASP's mean charges of an element differed by 0.01 e in the median, and by about 0.3 e at most, in perchlorates, where our DFT code's match a calculation with all the electrons."}, "notes": ["Sites are numbered by element in the order of the structure's list, and are given only where an element's atoms differ by 0.05 e or more.", "A Bader charge is not an oxidation state: in a salt it's usually smaller, and in an alloy it also counts how the atoms share the space.", "Our own script averages the atoms' charges, and gives any maximum of the density on a bond between two like atoms of a non-metal or metalloid to those atoms.", "Electrons between the atoms, as in an electride, count as an atom's unless the density has a maximum there.", "The remaining notes are on the crystal's structure and ground state.", "r²SCAN puts the magnetic metals Cr, Fe and Co too low in energy beside many of their compounds, so one that has been made can seem unstable, most of all where that element is among its competing phases.", "r²SCAN can give a metal moments that are too large, or that the real one lacks, and can choose the wrong order."], "caution": "The crystal's structure or ground state is in some doubt; see the notes after the results.", "structure": {"cell": {"a": 2.945, "c": 11.838}, "sites": [["Ti", "2g", 0, 0, 0.1268], ["Ti", "2g", 0, 0, 0.3756], ["Mn", "1c", 0.5, 0.5, 0], ["Fe", "1d", 0.5, 0.5, 0.5], ["Fe", "2h", 0.5, 0.5, 0.2533]], "relaxed_in": "r²SCAN", "starting_structure": "a calculated one from the Alexandria database"}, "values": {"mean_charges_e": {"Ti": 1.26, "Mn": -1.13, "Fe": -1.31}, "charges_of_unlike_sites_e": {"Ti1": 1.22, "Ti2": 1.3}, "mean_basin_volumes_Å3": {"Ti": 9.6, "Mn": 16.1, "Fe": 16.1}}, "ground_state": {"method": "r²SCAN", "program": "our DFT code", "energy_above_hull_meV_per_atom": 8, "magnetic_order": "antiferromagnetic", "kind_of_order_is_decided_in_this_method": false}, "notes_on_the_results": {"notes": ["The remaining notes are on the crystal's structure and ground state.", "The magnetic order is undecided, since the lowest states are too close to rank with confidence."]}, "run_times": {"this_property": ["Our DFT code, r²SCAN single point with Bader charges (16 atoms, 576 k-points, spin-polarised): 78 s on 16 vCPUs (AMD EPYC)."]}}